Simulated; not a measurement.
{"formula": "K2Na2ThSe4", "space_group": "C2/m", "property": "Bader charges", "method": {"name": "r²SCAN+rVV10, with Bader's analysis of the density", "program": "our DFT code", "known_error": "In our tests on over 100 crystals, our DFT code's and VASP's mean charges of an element differed by 0.01 e in the median, and by about 0.3 e at most, in perchlorates, where our DFT code's match a calculation with all the electrons."}, "notes": ["Sites are numbered by element in the order of the structure's list, and are given only where an element's atoms differ by 0.05 e or more.", "A Bader charge is not an oxidation state: in a salt it's usually smaller, and in an alloy it also counts how the atoms share the space.", "Our own script averages the atoms' charges, and gives any maximum of the density on a bond between two like atoms of a non-metal or metalloid to those atoms.", "The values leave out spin–orbit coupling.", "The remaining notes are on the crystal's structure and ground state.", "The gap in r²SCAN+rVV10 is typically 20 to 30% too narrow, by our tests."], "values": {"mean_charges_e": {"K": 0.81, "Na": 0.83, "Th": 2.26, "Se": -1.38}, "charges_of_unlike_sites_e": {"Se1": -1.43, "Se2": -1.34}, "mean_basin_volumes_Å3": {"K": 22.3, "Na": 10.5, "Th": 22.6, "Se": 45.2}}, "structure": {"cell": {"a": 15.258, "b": 4.451, "c": 11.037, "beta": 127.64}, "sites": [["K", "4i", 0.175, 0, 0.7909], ["Na", "4i", 0.3494, 0, 0.6205], ["Th", "2a", 0, 0, 0], ["Se", "4i", 0.2173, 0, 0.2929], ["Se", "4i", 0.4302, 0, 0.103]], "relaxed_in": "r²SCAN+rVV10", "starting_structure": "a calculated one from the Alexandria database"}, "ground_state": {"method": "r²SCAN+rVV10", "program": "our DFT code", "energy_above_hull_meV_per_atom": 56, "magnetic_order": "none"}, "notes_on_the_results": {"notes": ["The basins leave out 9% of the cell, where the density is under 0.001 electrons per bohr³."]}, "run_times": {"this_property": ["Our DFT code, r²SCAN+rVV10 single point with Bader charges (9 atoms, 135 k-points): 50 s on 4 vCPUs (Intel Xeon)."]}}